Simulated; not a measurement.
{"formula": "RuAgAs", "space_group": "P4/nmm", "property": "band gap", "method": {"name": "HSE06, without phonons or spin–orbit coupling", "program": "dft", "known_error": "In our tests HSE06 closed several narrow gaps, of up to 0.3 eV, and an optical one of 0.75 eV. A zero can also be false where the real crystal has a lower symmetry."}, "structure": {"origin_choice": 2, "cell": {"a": 4.095, "c": 6.064}, "sites": [["Ru", "2a", 0.75, 0.25, 0], ["Ag", "2c", 0.25, 0.25, 0.3543], ["As", "2c", 0.25, 0.25, 0.7799]], "relaxed_in": "r²SCAN", "starting_structure": "a calculated one from the Alexandria database"}, "values": {"band_gap_eV": 0.0}, "ground_state": {"method": "r²SCAN", "program": "dft", "energy_above_hull_meV_per_atom": 83, "band_gap_eV": 0.0, "magnetic_order": "none"}, "run_times": {"this_property": ["HSE06 single point with band energies (6 atoms, 245 k-points, bands at 5 k-points): 21 s on 16 vCPUs (AMD EPYC)."]}}